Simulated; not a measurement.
{"formula": "Cu2ZnSiTe4", "space_group": "I-42m", "property": "self-trapping of a carrier as a small polaron", "of": {"carrier": "hole"}, "method": {"name": "r²SCAN+rVV10 supercell at one k-point, searched from several distortions in PBEsol, with the carrier's self-interaction avoided by taking its energy from an orbital of the distorted, neutral cell and its forces from a run with a twentieth of it", "program": "VASP 6.6.1, with our DFT code for the permittivities", "known_error": "In 34 cases in oxides and halides, of which only three were free holes, it agreed with measurement on whether a carrier traps itself."}, "notes": ["A starting distortion around a single atom was calculated for Cu and Te, and for no other element.", "The values leave out spin–orbit coupling.", "The remaining notes are on the crystal's structure and ground state.", "r²SCAN+rVV10 puts Cu's and Ag's filled d levels too high, so such a compound's gap is typically 0.6 to 1.1 eV too narrow, and can close.", "With spin–orbit coupling a gap in r²SCAN+rVV10 is usually too narrow, so it needn't be nearer the real one than the gap without."], "values": {"trapping_energy_eV": 0.0}, "structure": {"cell": {"a": 5.947, "c": 11.842}, "sites": [["Cu", "4d", 0, 0.5, 0.25], ["Zn", "2a", 0, 0, 0], ["Si", "2b", 0, 0, 0.5], ["Te", "8i", 0.2422, 0.2422, 0.3703]], "relaxed_in": "r²SCAN+rVV10", "starting_structure": "a calculated one from the Materials Project"}, "ground_state": {"method": "r²SCAN+rVV10", "program": "our DFT code", "energy_above_hull_meV_per_atom": 11, "magnetic_order": "none"}, "notes_on_the_results": {"notes": ["The supercell has 48 atoms, and its images lie 11.1 Å apart. In that cell, at one mean-value k-point, away from Γ, VASP relaxed five starting distortions with PBEsol, in which none bound the hole, and then the likeliest of them with r²SCAN+rVV10. In r²SCAN+rVV10, at that k-point, the undistorted cell's highest filled orbital is 50% on Te and 48% on Cu, counting only what lies within spheres about the atoms.", "No self-trapped hole was found. From the likeliest starting structure it spread too far to count as localised in both functionals, even when the forces that it exerts on the atoms were artificially increased. So the trapping energy is given as 0. A large polaron, wider than the cell, isn't ruled out."]}, "run_times": {"this_property": ["Our DFT code, r²SCAN single point, 2 runs (8 atoms): 11 s (200 k-points) and 14 s (75 k-points) on 4 vCPUs (Intel Xeon).", "Our DFT code, r²SCAN single point with band energies, 2 runs (8 atoms, 147 k-points): 11 s (bands at 7 k-points) and 24 s (bands at 70 k-points) on 4 vCPUs (Intel Xeon 6975P-C).", "Our DFT code, r²SCAN DFPT Γ-point phonons, permittivity and Born charges with their ground state (8 atoms, 200 k-points, further k-points of its own for the field's response): 5.5 min on 4 vCPUs (Intel Xeon Platinum 8488C)."]}}